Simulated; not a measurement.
{"formula": "C9H23N3Si", "space_group": "P-1", "property": "relaxed structure and formation energy", "method": {"name": "r²SCAN+rVV10", "program": "dft", "known_error": "On molecular and organic crystals with hydrogen in our tests, none with a Hubbard U, it put 14 formation energies 0.1 eV per atom below their measured enthalpies, and made volumes 5% too small, on average. Its competing phases and elements may have used any of our builds. Put on one zero, their energies agreed within 0.13 meV per atom in nine of ten, but about one magnetic run in fifty ended in another state."}, "notes": ["The hull is built from a list of measured and predicted phases of these elements, in the same method. Most of those were relaxed by a learned potential and then loosely by DFT, which in a few left the potential's cell as it was.", "The formation energy leaves out zero-point energy, which matters with so much hydrogen.", "The cohesive energy is relative to free atoms, and not to free molecules.", "An organic compound can lie far above the hull and still keep, since its bonds change only over high barriers.", "The groups are judged by their atoms' distances, and leave out bonds to metals.", "A label such as N1 counts that element's sites, in the structure's order.", "Our list of phases has no other structure of this formula, so none was compared.", "In a crystal of molecules, the gap in r²SCAN+rVV10 was typically 35 to 45% narrower than by G₀W₀ in our tests."], "values": {"formation_energy_eV_per_atom": -0.138, "energy_above_hull_meV_per_atom": 179, "cohesive_energy_eV_per_atom": 4.09, "band_gap_eV": 4.35, "gap_is_direct": false, "least_direct_gap_eV": 4.5, "density_g_per_cm3": 1.14, "volume_Å3_per_atom": 8.15, "magnetic_order": "none", "covalent_groups_of_non_metals_per_formula_unit": {"C9H23N3Si": 1}, "dimensions_of_bonding": 0, "is_polar": false, "nearest_neighbours_Å": {"H–C": 1.09, "N–C": 1.45, "Si–C": 1.87}, "neighbours": {"N1, N2 and N3": "3 C at 1.45 to 1.48 Å", "H1, H2, H3, H4, H5, H6, H7, H8, H9, H10, H11, H12, H13, H14, H15, H16, H17, H18, H19, H20, H21, H22 and H23": "1 C at 1.09 to 1.12 Å", "Si": "4 C (3 at 1.87 and 1 at 1.92 Å) [SiC₄ tetrahedron, angles 106 to 112°]", "C1 and C5": "2 H at 1.09 to 1.12 Å (109° apart) and 2 N at 1.45 to 1.46 Å (N–C–N 111°)", "C2, C3 and C8": "3 H at 1.09 to 1.11 Å and 1 N at 1.45 to 1.46 Å", "C4, C7 and C9": "3 H at 1.09 to 1.10 Å and 1 Si at 1.87 Å", "C6": "1 H at 1.11 Å, 2 N at 1.46 and 1.48 Å (N–C–N 111°) and 1 Si at 1.92 Å"}, "lowest_mixture_of_other_formulas": [{"formula": "CH4", "space_group": "I-43m", "share_of_atoms": 0.625, "formation_energy_eV_per_atom": -0.258, "structure_is_from": "the Materials Project"}, {"formula": "NH3", "space_group": "P2_13", "share_of_atoms": 0.167, "formation_energy_eV_per_atom": -0.365, "structure_is_from": "the Materials Project"}, {"formula": "C", "share_of_atoms": 0.125}, {"formula": "Si2N3H", "space_group": "Cmc2_1", "share_of_atoms": 0.083, "formation_energy_eV_per_atom": -1.14, "structure_is_from": "Alexandria"}], "energy_above_that_mixture_meV_per_atom": 179}, "structure": {"cell": {"a": 7.64, "b": 8.607, "c": 9.741, "alpha": 98.08, "beta": 111.11, "gamma": 93.84}, "sites": [["N", "2i", 0.0852, 0.4745, 0.2283], ["N", "2i", 0.1677, 0.7035, 0.1381], ["N", "2i", 0.3997, 0.6133, 0.3445], ["H", "2i", 0.0374, 0.203, 0.0232], ["H", "2i", 0.0304, 0.3101, 0.7565], ["H", "2i", 0.0169, 0.7248, 0.71], ["H", "2i", 0.1001, 0.4262, 0.9408], ["H", "2i", 0.0582, 0.9242, 0.1552], ["H", "2i", 0.1086, 0.5497, 0.6617], ["H", "2i", 0.119, 0.0682, 0.5895], ["H", "2i", 0.1878, 0.6456, 0.8521], ["H", "2i", 0.1925, 0.9014, 0.0395], ["H", "2i", 0.2046, 0.2561, 0.5706], ["H", "2i", 0.2064, 0.6049, 0.4488], ["H", "2i", 0.2413, 0.0838, 0.4682], ["H", "2i", 0.2978, 0.4228, 0.4168], ["H", "2i", 0.2891, 0.8233, 0.3614], ["H", "2i", 0.3028, 0.1074, 0.915], ["H", "2i", 0.3803, 0.463, 0.1436], ["H", "2i", 0.3712, 0.834, 0.7109], ["H", "2i", 0.3811, 0.1244, 0.2024], ["H", "2i", 0.4132, 0.3011, 0.939], ["H", "2i", 0.3943, 0.4287, 0.7478], ["H", "2i", 0.4509, 0.8468, -0.0113], ["H", "2i", 0.4931, 0.137, 0.3975], ["H", "2i", 0.4773, 0.5906, 0.6856], ["Si", "2i", 0.4597, 0.1183, 0.7345], ["C", "2i", 0.0192, 0.6126, 0.1656], ["C", "2i", 0.0648, 0.6155, 0.7474], ["C", "2i", 0.0918, 0.8386, 0.075], ["C", "2i", 0.2367, 0.1351, 0.5759], ["C", "2i", 0.2476, 0.5262, 0.3682], ["C", "2i", 0.3346, 0.7513, 0.2789], ["C", "2i", 0.4297, 0.1762, 0.9167], ["C", "2i", 0.4803, 0.5091, 0.2578], ["C", "2i", 0.4955, 0.9044, 0.71]], "relaxed_in": "r²SCAN+rVV10", "before_relaxation": {"source": "a measured one from the Crystallography Open Database", "space_group": "P-1", "cell": {"a": 7.919, "b": 8.764, "c": 10.073, "alpha": 98.46, "beta": 111.72, "gamma": 94.88}, "sites": [["N", "2i", 0.0917, 0.4792, 0.2315], ["N", "2i", 0.177, 0.7003, 0.1412], ["N", "2i", 0.4027, 0.6143, 0.3422], ["H", "2i", 0.008, 0.208, 0.012], ["H", "2i", 0.01, 0.314, 0.759], ["H", "2i", 0.02, 0.695, 0.709], ["H", "2i", 0.076, 0.419, 0.922], ["H", "2i", 0.076, 0.915, 0.154], ["H", "2i", 0.097, 0.531, 0.666], ["H", "2i", 0.144, 0.07, 0.58], ["H", "2i", 0.167, 0.633, 0.835], ["H", "2i", 0.193, 0.884, 0.043], ["H", "2i", 0.21, 0.243, 0.581], ["H", "2i", 0.221, 0.608, 0.438], ["H", "2i", 0.257, 0.11, 0.496], ["H", "2i", 0.294, 0.444, 0.411], ["H", "2i", 0.302, 0.81, 0.351], ["H", "2i", 0.326, 0.117, 0.909], ["H", "2i", 0.38, 0.464, 0.151], ["H", "2i", 0.387, 0.849, 0.712], ["H", "2i", 0.393, 0.108, 0.201], ["H", "2i", 0.398, 0.284, 0.923], ["H", "2i", 0.415, 0.439, 0.748], ["H", "2i", 0.465, 0.821, 0.003], ["H", "2i", 0.49, 0.122, 0.365], ["H", "2i", 0.494, 0.578, 0.696], ["Si", "2i", 0.4563, 0.122, 0.7338], ["C", "2i", 0.0318, 0.6146, 0.17], ["C", "2i", 0.0565, 0.6046, 0.7414], ["C", "2i", 0.1055, 0.833, 0.078], ["C", "2i", 0.2442, 0.1356, 0.5759], ["C", "2i", 0.2537, 0.5316, 0.3674], ["C", "2i", 0.3426, 0.7501, 0.2778], ["C", "2i", 0.4263, 0.1814, 0.9085], ["C", "2i", 0.4723, 0.5083, 0.255], ["C", "2i", 0.4905, 0.9124, 0.7135]]}}, "measured": ["Measured at 153 K: a = 7.919 Å, b = 8.764 Å, c = 10.073 Å, α = 98.46°, β = 111.72° and γ = 94.88° (Kamps et al., Dalton Transactions, 2009; COD 7002374). The relaxed volume is 7.6% smaller. In the measured cell, the relaxed fractional coordinates put every atom but H within 0.12 Å of its measured place, and every H within 0.33 Å. A measured place of H is often rough, above all where it was found with X-rays, which hardly see H and put it too near the atom that it is bonded to."], "notes_on_the_results": {"notes": ["DFT reaches this structure both by itself and after a learned potential has taken the relaxation's first steps. No distortion of lower symmetry was looked for, except any that an order of spins or orbitals brings, so the crystal may be unstable against one.", "Its volume ends 8% smaller than in the measured structure from which it began. The calculation leaves out thermal and zero-point expansion.", "The strongest bonds, judged by their lengths, form separate H₂₃SiC₉N₃ groups, and the shortest contact between those is H–H at 2.14 Å. Between atoms other than H it is C–C at 3.42 Å.", "The formation energy is relative to N₂ molecules, H₂ molecules, diamond Si and graphite.", "No moments survive from a start with parallel spins.", "The band gap is indirect, from the zone-boundary point k = (0.5, 0, −0.5) to Γ. The least direct gap lies at a point near k = (−0.01, 0.01, 0.11). Here k is in the reciprocal axes of the conventional cell."]}, "run_times": {"relaxation_and_ground_state": ["The learned potential PET-MAD, first guess at the structure, which DFT may not use (72 atoms): 59 s on 4 vCPUs (AMD EPYC).", "r²SCAN+rVV10 single point, 2 runs (72 atoms, 18 k-points, spin-polarised): 11 to 14 s each on 16 vCPUs (AMD EPYC).", "r²SCAN+rVV10 relaxation, 3 runs (72 atoms): from 14 s (12 k-points, 10 steps) to 23 s (72 k-points, 2 steps) on 16 vCPUs (AMD EPYC), summing to 60 s.", "r²SCAN+rVV10 single point with band energies, 3 runs (72 atoms, 18 k-points): from 11 s (bands at 15 k-points) to 22 s (bands at 85 k-points) on 16 vCPUs, summing to 51 s.", "Together these used 40 vCPU-minutes."]}}